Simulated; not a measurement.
{"formula": "Ti4WRh3", "space_group": "P4/mmm", "property": "orbital make-up of the electronic states", "method": {"name": "r²SCAN, with Löwdin's projections of the states", "program": "our DFT code", "known_error": "In our tests on 61 crystals, our DFT code and VASP agreed within 0.05 eV on a centre and 1 point on a share nine times in ten, but another choice of orbitals often changes a share by 10 to 60% of itself, and typically moves a centre by 0.1 eV, or by 0.3 for an early metal's d and 0.7 for a metal's p."}, "notes": ["Our DFT code projects the states on free atoms' orbitals, made orthogonal by Löwdin's method, and our own script averages over energy, so counts and shares are approximate.", "A shell's centre is the mean energy of the middle 80% of its filled states, over all its element's atoms, and its marks are the means around their 10% and 90% points. Its count includes its share of the bonds, so a formally empty shell has one too.", "Energies are from the Fermi level, and states are counted down to −12 eV, or −17 for Ti 3d and W 5d. A shell may have gaps between its marks, so its centre is a mean and needn't be a level. Weight in a distant band can pull a mark far out, and the centre too.", "Densities of states are of both spins, and are converged to about 5%, except beside narrow peaks and in dips. Those at the Fermi level are averaged over about 0.1 eV, so beside a steep edge they take in its tail.", "The rest of the states lies in shells that aren't named, such as most elements' outer s, or in no orbital, as between the atoms. Most metals' empty p shells aren't projected on, so their neighbours' counts and shares take in part of that weight.", "These states are calculated without spin–orbit coupling, which would split W 5d."], "values": {"filled_shells": {"Ti 3d": {"electrons_per_atom": 2.8, "centre_eV": -2.48, "lower_mark_eV": -4.7, "upper_mark_eV": -0.5}, "W 5d": {"electrons_per_atom": 5.2, "centre_eV": -2.02, "lower_mark_eV": -3.9, "upper_mark_eV": -0.6}, "Rh 4d": {"electrons_per_atom": 8.3, "centre_eV": -3.53, "lower_mark_eV": -4.9, "upper_mark_eV": -1.9}}, "states_at_the_fermi_level_per_eV_per_atom": 0.81, "mean_states_per_eV_per_atom_in_ranges_from_the_fermi_level": {"−1.5 to 0 eV": 0.68, "−0.3 to 0 eV": 0.64, "0 to 0.3 eV": 0.96, "0 to 1.5 eV": 1.4}, "shares_at_the_fermi_level_percent": {"Ti 3d": 52, "Rh 4d": 26, "W 5d": 11, "the rest": 11}, "states_at_the_fermi_level_per_eV_per_atom_of_its_element": {"Ti 3d": 0.84, "W 5d": 0.68, "Rh 4d": 0.57}}, "structure": {"cell": {"a": 3.127, "c": 12.287}, "sites": [["Ti", "2g", 0, 0, 0.1244], ["Ti", "2g", 0, 0, 0.3758], ["W", "1c", 0.5, 0.5, 0], ["Rh", "1d", 0.5, 0.5, 0.5], ["Rh", "2h", 0.5, 0.5, 0.258]], "relaxed_in": "r²SCAN", "starting_structure": "a calculated one from the Alexandria database"}, "ground_state": {"method": "r²SCAN", "program": "our DFT code", "energy_above_hull_meV_per_atom": 31, "magnetic_order": "none"}, "notes_on_the_results": {"notes": ["Within 1.5 eV of the Fermi level the density of states, per eV and atom and averaged over about 0.1 eV, is highest (1.72) at +1.05 eV. Within 1.5 eV of the Fermi level it is lowest (0.50) at −0.30 eV."]}, "run_times": {"this_property": ["Our DFT code, r²SCAN single point with density of states (8 atoms, 363 k-points, 2,646-point k-mesh for the density of states): 15 s on 16 vCPUs (AMD EPYC)."]}}